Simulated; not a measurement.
{"subject": "Segregation of S in place of Ni to the coincidence interface of NiAl(110) with Ta-terminated WC-type TaN(0001)", "series": ["Guests in place of Ni at the coincidence interface of NiAl(110) with Ta-terminated WC-type TaN(0001), in which the guest changes", "S in place of Ni at the interfaces of NiAl (CsCl type), in which the other material or the faces that meet changes"], "method": "Plane-wave PAW r²SCAN, at a cutoff of 510 eV, with no spin–orbit coupling, zero-point energy or entropy. The periodic cell has 296 sites and one guest for every 1.51 nm² of the interface, 11.8 Å from its images. Its size is fixed, and its second interface, whose atoms are held, is 12.5 Å away across the NiAl. The learned potential PET-MAD proposed forms at the interface from 104 starts. r²SCAN relaxed 6 of those forms, mostly the likeliest to be lowest. The perfect crystal, in a cell of 128 sites, was searched likewise. Throughout, the perfect crystal included, the guest replaces one Ni atom. It may prefer another sort of site, which isn't compared here. A guest beside a vacancy wasn't tried, and a large one may lie lower there. Nor was it tried on the sites of the TaN or inside that, where it may lie lower. Relaxations ran to 0.015 eV/Å, looser than the program's default, on 3 k-points with a Gaussian smearing of 0.25 eV. Each energy is a single point on 17 k-points, at a smearing of 0.15 eV, with a search for lower electronic states, extrapolated to no smearing. In those the program solves a few k-points and interpolates to the rest, which isn't its default, and the search's trials take a coarser mesh. The other cells' meshes are about as dense. The other methods are such single points on r²SCAN's lowest structures, scaled to their own volume of NiAl: PBEsol (480 eV, lengths × 0.9993) and RPBE (480 eV, lengths × 1.0186). Neighbours are an element's atoms up to 1.25 times as far as its nearest. A Bader charge is left out where the program warned that the basins are ill-defined. A segregation energy is a form's energy less that of the guest's lowest form in the perfect crystal, so a negative one means that the interface binds it. Whether the guest would dissolve or precipitate isn't tested.", "known_errors": "In our tests on 6 cases at interfaces, twice the area moved the lowest segregation energy by 0.04 eV on average (8% of the mean size, and at most 0.11 eV), and the change in the work of separation by 0.07 eV on average (8% of the mean size, and at most 0.18 eV). Harder searches on other potentials found a form over 0.05 eV lower, in the bulk or at the interface, in none of 20 random cases, and on the faces in 4 of 20. None of those tests had a compound wire or SiO2. ", "lab_check": "Too few measurements could be compared to pass or fail our segregation energies at interfaces. Against the only one, a loosely measured enthalpy at Al's interface with Al₂O₃, r²SCAN bound the guest too weakly, by 57% of the measured size.", "clean_interface": {"method": "r²SCAN", "surface_cells_of_wire_and_partner": [13, 20], "angle_between_their_shortest_lattice_vectors_deg": 16.1, "wire_strain_percent": 0, "partner_principal_strains_percent": [1.5, -0.6], "wire_thickness_A": 12.5, "partner_thickness_A": 11.0, "wire_atoms_in_a_full_layer": 26, "wire_atoms_added_at_the_interface": 0, "wires_outer_layers": [{"atoms": 26, "spacing_from_the_partners_first_layer_A": 2.31}], "pairs_across_the_interface": {"Al-N": {"shortest_A": 3.79}, "Al-Ta": {"shortest_A": 2.63, "within_3.49_A": {"pairs_per_nm2": 24.5, "mean_A": 2.92}}, "Ni-N": {"shortest_A": 3.62}, "Ni-Ta": {"shortest_A": 2.47, "within_3.53_A": {"pairs_per_nm2": 26.5, "mean_A": 2.9}}}, "work_of_separation_J_m2": 4.13, "work_of_parting_one_layer_within_the_wire_J_m2": 3.11, "found_by": "learned potentials' searches over translations and the number of the wire's formula units, with the lowest forms relaxed in r²SCAN. The orientation and termination were chosen, and the interface was kept sharp."}, "in_the_perfect_crystal": [{"form": "in place of Ni", "r²SCAN": {"site_without_the_guest": {"neighbours": "8 Al at a mean 2.48 Å and 6 Ni at a mean 2.86 Å", "Voronoi_volume_A3": 11.7}, "guest_to_neighbours_A": {"Al": [2.55, 2.55, 2.55, 2.55, 2.55, 2.55, 2.55, 2.55], "Ni": [2.95, 2.95, 2.95, 2.95, 2.95, 2.95]}, "guest_Voronoi_volume_A3": 12.8, "largest_move_of_the_host_A": 0.09, "guest_Bader_charge_e": -1.79}}], "at_the_interface": [{"form": "in place of Ni, 0.5 Å from the plane", "such_places_per_nm2": 0.66, "r²SCAN": {"site_without_the_guest": {"neighbours": "6 Al at a mean 2.54 Å, 2 Ni at a mean 2.75 Å and 3 Ta at a mean 2.79 Å", "Voronoi_volume_A3": 12.9}, "guest_off_that_site_A": 0.74, "guest_to_neighbours_A": {"Ni": [2.16], "Al": [2.28, 2.73], "Ta": [2.36, 2.42, 2.45]}, "guest_Voronoi_volume_A3": 13.6, "largest_move_of_the_host_A": 0.21, "guest_Bader_charge_e": -1.57, "segregation_energy_eV": -2.19}}, {"form": "in place of Ni, 0.5 Å from the plane", "such_places_per_nm2": 0.66, "r²SCAN": {"site_without_the_guest": {"neighbours": "6 Al at a mean 2.48 Å, 1 Ta at a mean 2.47 Å and 4 Ni at a mean 2.84 Å", "Voronoi_volume_A3": 12.8}, "guest_off_that_site_A": 1.32, "guest_to_neighbours_A": {"Ni": [2.21], "Al": [2.25, 2.8], "Ta": [2.33, 2.42, 2.63]}, "guest_Voronoi_volume_A3": 14.0, "largest_move_of_the_host_A": 0.47, "guest_Bader_charge_e": -1.52, "segregation_energy_eV": -2.17}}, {"form": "in place of Ni, 0.6 Å from the plane", "such_places_per_nm2": 0.66, "r²SCAN": {"site_without_the_guest": {"neighbours": "6 Al at a mean 2.51 Å, 2 Ta at a mean 2.66 Å and 3 Ni at a mean 2.88 Å", "Voronoi_volume_A3": 12.9}, "guest_off_that_site_A": 0.67, "guest_to_neighbours_A": {"Ni": [2.21], "Al": [2.28, 2.62, 2.73], "Ta": [2.42, 2.48, 2.56]}, "guest_Voronoi_volume_A3": 13.5, "largest_move_of_the_host_A": 0.23, "guest_Bader_charge_e": -1.75, "segregation_energy_eV": -1.9}}, {"form": "in place of Ni, 0.5 Å from the plane", "such_places_per_nm2": 0.66, "r²SCAN": {"site_without_the_guest": {"neighbours": "6 Al at a mean 2.54 Å, 4 Ni at a mean 2.89 Å and 3 Ta at a mean 2.78 Å", "Voronoi_volume_A3": 13.1}, "guest_off_that_site_A": 0.61, "guest_to_neighbours_A": {"Ni": [2.31], "Ta": [2.38, 2.44, 2.56], "Al": [2.52, 2.72, 2.77, 2.83, 2.99], "N": [3.18]}, "guest_Voronoi_volume_A3": 14.0, "largest_move_of_the_host_A": 0.24, "segregation_energy_eV": -1.86}}, {"form": "in place of Ni, 0.5 Å from the plane", "such_places_per_nm2": 0.66, "r²SCAN": {"site_without_the_guest": {"neighbours": "6 Al at a mean 2.55 Å, 2 Ta at a mean 2.67 Å and 4 Ni at a mean 2.88 Å", "Voronoi_volume_A3": 13.3}, "guest_off_that_site_A": 1.05, "guest_to_neighbours_A": {"Ni": [2.19], "Ta": [2.36, 2.42, 2.5], "Al": [2.39, 2.45, 2.87]}, "guest_Voronoi_volume_A3": 14.0, "largest_move_of_the_host_A": 0.29, "guest_Bader_charge_e": -1.56, "segregation_energy_eV": -1.78}}, {"form": "in place of Ni, 0.5 Å from the plane (the roomiest site)", "such_places_per_nm2": 0.66, "r²SCAN": {"site_without_the_guest": {"neighbours": "6 Al at a mean 2.55 Å, 3 Ta at a mean 2.85 Å and 4 Ni at a mean 2.88 Å", "Voronoi_volume_A3": 13.4}, "guest_off_that_site_A": 0.79, "guest_to_neighbours_A": {"Ta": [2.37, 2.47, 2.49], "Al": [2.37, 2.76, 2.86, 2.93], "Ni": [2.4], "N": [3.16]}, "guest_Voronoi_volume_A3": 14.3, "largest_move_of_the_host_A": 0.23, "guest_Bader_charge_e": -1.48, "segregation_energy_eV": -1.71}}], "lowest_form": {"segregation_energy_eV": {"r²SCAN": -2.19, "PBEsol": -2.0, "RPBE": -1.92}, "agreement": "The methods agree on the sign. In r²SCAN, PBEsol and RPBE the interface binds the guest. They span 0.27 eV, or 12% of the largest."}, "cohesion": {"method": "The cell is parted between its two materials by 13 Å of vacuum, with a dipole correction, and relaxed. The change in the work of separation is the guest's energy on the faces less that in its lowest form at the interface (Rice and Wang's measure), so a positive one strengthens it and a negative one embrittles it. This is ideal brittle parting, with no plasticity, and it matters only as far as the guest gathers there. r²SCAN relaxed 3 of the potential's forms on the faces. The two materials stay joined at the cell's second interface.", "lab_check": "This sort missed its lab check, of the sign of a guest's effect on adhesion. With the guest in the lowest form that counted on either face, r²SCAN (in some cases r²SCAN+rVV10) had the right sign in 12 of 13 cases where it lowers a measured adhesion, and in 6 of 11 where it raises one (3 of 11 before we found values on oxides' faces unsound, and stopped counting them). With the guest kept on the wire's face those were 9 of 13 and 9 of 11. Most of the measurements are loose, and a bare face can be far more reactive than a real one.", "doubts": ["Some of these results are doubtful; see the notes after them."], "with_the_guest_on_the_face_of_the_wire": {"form": "1.3 Å beyond the outermost plane of the face of NiAl, with one Ni site left empty 2.0 Å away", "r²SCAN": {"site_without_the_guest": {"neighbours": "6 Al at a mean 2.46 Å and 4 Ni at a mean 2.84 Å"}, "guest_off_that_site_A": 2.02, "guest_to_neighbours_A": {"Ni": [2.23], "Al": [2.37, 2.37]}, "largest_move_of_the_host_A": 0.2, "guest_Bader_charge_e": -1.31, "change_in_work_function_eV": 0.08, "segregation_energy_eV": -3.58}, "change_in_work_of_separation_eV_per_guest": {"r²SCAN": -1.4, "PBEsol": -1.06, "RPBE": -1.2}, "at_this_coverage": {"r²SCAN": {"J_m2": -0.15, "percent_of_the_clean_work": -3.6}}, "agreement": "The methods agree on the sign. In r²SCAN, PBEsol and RPBE it lowers the work of this parting, which isn't the easiest. They span 0.34 eV, or 24% of the largest."}, "with_the_guest_on_the_face_of_the_other_material": {"form": "1.8 Å beyond the outermost plane of the face of TaN, with one Ni site left empty on the other face", "r²SCAN": {"site_without_the_guest": {"neighbours": "6 Al at a mean 2.46 Å and 4 Ni at a mean 2.83 Å"}, "guest_to_neighbours_A": {"Ta": [2.46, 2.46, 2.48], "N": [3.17]}, "largest_move_of_the_host_A": 0.13, "guest_Bader_charge_e": -1.05, "change_in_work_function_eV": 0.01, "segregation_energy_eV": -5.59}, "change_in_work_of_separation_eV_per_guest": {"r²SCAN": -3.41, "PBEsol": -3.01, "RPBE": -3.15}, "at_this_coverage": {"r²SCAN": {"J_m2": -0.36, "percent_of_the_clean_work": -8.8}}, "agreement": "The methods agree on the sign. In r²SCAN, PBEsol and RPBE it lowers the work of separation of the interface. They span 0.40 eV, or 12% of the largest."}, "notes_on_the_results": {"doubts": ["In r²SCAN, on the faces, the cell without the guest is magnetic, which may be an artefact.", "The clean NiAl parts more easily within itself, so this isn't where the joint would break, and its own atoms may also gain by staying on the other face."]}}, "structure": {"about": "The lowest form at the interface, relaxed in r²SCAN, in Å, from the guest outwards. The interface is normal to z.", "cell": [[-8.591, 8.099, 0.0], [-5.727, -12.149, 0.0], [-0.058, 0.435, 23.472]], "atoms": "S 0.00 0.00 0.00; Ni -2.00 -0.16 -0.79; Al -0.49 1.92 -1.12; Ta 1.67 -0.33 1.64; Ta -1.31 -1.16 1.67; Ta -0.58 1.75 1.61; Al -0.54 -2.58 -0.72; Al -0.46 -0.29 -2.84; Al 2.42 1.45 -0.76; N -0.08 0.08 3.09; Al 2.23 -2.32 -0.71; Ni 1.02 1.74 -2.89; Al 2.34 -0.36 -2.75; Ta 0.87 -3.15 1.67; Ni 1.07 3.53 -0.53; Ni 0.88 -2.39 -2.74; Ta 2.33 2.56 1.68; Ni -1.92 1.74 -2.90; Al -3.24 2.03 -0.72; Ta -3.48 0.81 1.65; Ni 3.88 -0.48 -0.68; Al -3.15 -2.29 -0.78; Ni -1.84 -2.30 -2.78; N 2.07 -1.95 3.11; N -0.80 -2.76 3.10; Ni -1.51 3.94 -0.53; N 2.78 0.89 3.11; N 0.63 2.92 3.09; N -2.25 2.10 3.07; Al -3.31 -0.26 -2.81; N -2.97 -0.76 3.11; Ni -4.52 -0.17 -0.69; Ni 0.89 -4.54 -0.59; Ta 3.72 -2.35 1.63; Ta -2.01 -3.94 1.58; Ta 4.43 0.49 1.63; Al -0.42 3.86 -2.81; Ta 1.58 -0.32 4.52; Ta 0.16 4.53 1.63; Ta -1.28 -1.14 4.52; Ta -0.57 1.70 4.50; Ta -2.79 3.70 1.61; Ni 0.95 -0.29 -4.83; Ta -4.24 -1.96 1.63; Ni 3.79 1.66 -2.73; Ni -1.98 -4.59 -0.81; Ni 3.61 3.62 -0.57; Al -0.46 1.75 -4.87; Ni 3.79 -2.34 -2.67; Al 2.36 3.74 -2.74; Ni -1.89 -0.25 -4.86; Al -0.51 -4.42 -2.76; Al -0.48 -2.32 -4.83; Al 5.26 1.73 -0.69; Ta 0.87 -3.16 4.53; Al 2.35 -4.38 -2.68; Ta 2.30 2.51 4.52; Ni 3.73 -4.22 -0.62; Al 2.41 1.73 -4.85; Al -3.28 3.81 -2.70; Ni -4.73 1.78 -2.69; Ta -3.43 0.88 4.51; Al 2.36 -2.33 -4.74; N 1.35 -4.77 3.10; Ni -4.71 -2.24 -2.77; Al 5.27 -0.30 -2.69; N 4.93 -1.14 3.09; N -0.08 0.08 5.95; N -3.68 -3.59 3.07; N 3.51 3.73 3.10; N -1.53 4.92 3.08; Al -0.41 6.00 -0.72; Ni 3.81 -0.32 -4.74; N -5.11 1.28 3.09; Al -3.37 1.75 -4.80; Al -3.34 -4.29 -2.82; Ni 0.98 3.74 -4.81; Ta 0.21 -5.98 1.63; Ta 3.01 -5.18 1.64; Al 2.17 5.77 -0.83; Ni -4.71 -4.07 -0.78; Al -3.31 -2.30 -4.82; Ta 3.73 -2.35 4.52; Ta -2.00 -3.98 4.50; Ta 5.16 3.33 1.64; Ta 4.45 0.48 4.52; Ni -1.91 3.76 -4.77; Ta 3.08 5.34 1.62; Ta 0.15 4.53 4.51; Al -6.05 -2.05 -0.71; Ta -4.15 -1.96 4.51; Ta -2.71 3.72 4.51; Ni 0.93 -4.34 -4.74; N -1.50 -5.58 3.07; N 4.19 -3.97 3.10; Al -3.25 5.68 -0.69; Ni 0.95 5.88 -2.87; N 2.07 -1.95 5.97; N -0.80 -2.76 5.95; N 2.78 0.88 5.96; N 1.35 5.74 3.08; N 5.63 1.70 3.11; Al -0.73 -6.57 -0.79; N 0.63 2.91 5.95; N -2.95 -0.74 5.95; N -2.23 2.11 5.94; Ni -1.83 5.85 -2.73; Ni -4.78 -0.30 -4.75; Al -6.19 -0.24 -2.69; Ni -1.91 -4.33 -4.83; N -5.84 -1.56 3.10; Al -0.48 -0.30 -6.88; Al 2.38 -6.45 -0.68; Al 5.17 3.72 -2.71; Ni 0.91 -6.40 -2.70; Ta -2.02 6.53 1.64; Ni 3.78 3.79 -4.76; Ni 0.95 1.73 -6.91; Al 2.38 -0.28 -6.81; Ni 0.96 -2.32 -6.81; Al 5.23 1.73 -4.73; Ni -2.01 -6.38 -2.84; Ni -1.95 1.74 -6.85; Ni 6.69 1.77 -2.69; Ni 3.79 -4.33 -4.69; Ni -1.90 -2.35 -6.87; Ta 0.16 -5.99 4.51; Ta 3.02 -5.19 4.52; Ta 0.85 7.32 1.58; Al -0.48 5.80 -4.81; Ta 1.59 -0.33 7.40; Al -3.33 -0.32 -6.80; Ta -1.28 -1.13 7.39; Ta -0.56 1.71 7.38; Ta 3.02 5.35 4.50; Ta 5.17 3.32 4.52; N 1.35 -4.79 5.96; Al -0.50 3.73 -6.82; N 4.93 -1.14 5.97; N -3.66 -3.57 5.94; N 3.50 3.72 5.96; N -1.52 4.94 5.96; Al 2.37 5.80 -4.86; N -5.10 1.29 5.96; Al -0.50 -6.37 -4.79; Ni 3.82 1.72 -6.84; Ni -4.77 -4.30 -4.82; Ni 3.79 -2.31 -6.73; Ta 0.87 -3.17 7.41; Al -0.47 -4.35 -6.85; Ta 2.30 2.51 7.40; Al -6.22 -2.30 -4.75; Al -3.35 5.78 -4.71; Ni -1.82 7.95 -0.61; Al 2.38 3.75 -6.86; Ta -3.42 0.89 7.38; Ta -2.00 6.55 4.52; N 0.65 -7.62 3.09; Al 2.37 -6.37 -4.72; N -1.51 -5.59 5.95; N 4.21 -3.97 5.96; Al 2.37 -4.36 -6.74; Al -0.45 7.90 -2.74; N 1.35 5.75 5.94; N 5.64 1.69 5.96; N -0.82 7.75 3.08; Ni 0.81 -8.34 -0.56; Al -3.39 3.74 -6.73; Ni -4.79 1.69 -6.77; N -5.81 -1.54 5.96; Al 5.24 -0.30 -6.74; Ta 2.31 -8.08 1.62; Ta -1.99 -3.97 7.39; Ni -4.80 -2.33 -6.79; Ta 3.74 -2.36 7.42; Ta 4.45 0.47 7.41; Ta 0.87 7.36 4.50; Ta 0.16 4.54 7.39; Ta -4.14 -1.94 7.39; Ta -2.70 3.73 7.40; N -0.09 0.09 8.79; Al -3.36 -4.36 -6.86; Ni 0.99 -0.28 -8.89; Ni 0.93 5.74 -6.85; Al -0.55 1.66 -8.89; Ni -1.94 5.75 -6.76; Ni -1.97 -0.41 -8.92; Al -6.23 -0.31 -6.74; Al -0.43 -2.35 -8.89; N -0.80 -2.76 8.82; N 2.76 0.87 8.81; N 2.05 -1.96 8.84; N -2.94 -0.71 8.79; N 0.65 2.91 8.82; N -2.21 2.12 8.79; Ni -1.92 7.82 -4.75; Ni 0.95 -6.38 -6.78; Al 2.41 1.78 -8.89; Al 2.40 -2.27 -8.81; Ta 2.30 -8.03 4.52; Ta 0.16 -6.00 7.41; Ta 3.02 -5.19 7.41; Ni -1.92 -6.35 -6.89; Ni 3.86 -0.26 -8.78; Ta 3.02 5.34 7.39; Ta 5.17 3.31 7.40; Ta -1.37 9.37 1.65; Al -3.39 1.65 -8.85; Ni 6.65 1.73 -6.75; Ni 0.93 -8.40 -4.70; Ni 0.89 3.71 -8.88; N 0.64 -7.62 5.96; Ni -2.04 3.69 -8.75; Al -3.40 -2.42 -8.86; N -0.80 7.77 5.95; Ni 1.04 -4.33 -8.83; Ni -4.75 -0.37 -8.72; Ta -1.99 6.56 7.41; Ni -1.92 -4.38 -8.92; N 1.34 -4.80 8.84; N -3.65 -3.56 8.79; N 3.50 3.71 8.82; N 4.93 -1.15 8.85; N -1.48 4.95 8.83; N -5.09 1.30 8.83; Al -0.49 7.79 -6.78; Ta 1.50 -0.34 10.26; Ta -1.30 -1.12 10.26; Ni 3.85 3.80 -8.89; Al 5.26 1.75 -8.81; Ta -0.56 1.71 10.26; Ni 3.78 -4.33 -8.72; Ta 0.87 7.37 7.39; Ta -1.28 9.38 4.52; Al -0.54 5.69 -8.84; N -1.53 -5.60 8.81; N 4.23 -3.98 8.83; N 5.65 1.68 8.82; N 1.36 5.76 8.81; N -5.78 -1.55 8.84; Al -0.52 -8.38 -6.75; Ta 0.84 -3.18 10.28; Ta -3.40 0.95 10.22; Ta 2.31 2.45 10.29; Al 2.33 5.76 -8.90; Al -0.43 -6.32 -8.86; Al -0.46 -0.32 -10.89; Al -3.39 5.77 -8.75; Al -6.28 -2.37 -8.79; Al 2.42 -6.37 -8.79; Al 2.56 -0.03 -10.85; Ta 2.30 -8.02 7.42; Ni 0.83 1.76 -11.01; Ta 4.37 0.48 10.28; Ta -2.02 -3.97 10.27; Ta -4.06 -1.94 10.28; Ni 1.09 -2.20 -10.96; Ta 0.23 4.55 10.27; Ta -2.63 3.74 10.27; Ta 3.73 -2.41 10.34; Ni -2.15 1.51 -11.00; Ni -1.73 -2.56 -10.93; Al -0.77 3.52 -10.82; Al -3.41 -0.73 -10.90; Ni 3.84 -2.07 -10.78; N 0.62 -7.62 8.85; Al 2.33 3.69 -10.88; N -0.79 7.78 8.82; Ni 0.84 7.74 -8.85; Ni 4.03 1.90 -10.91; Al -0.34 -4.52 -10.88; Ni -1.91 7.75 -8.74; Al 2.45 -4.17 -10.85; Ta 5.16 3.25 10.24; Al -3.58 3.66 -10.77; Ta 3.03 -5.21 10.29; Ta 0.08 -6.02 10.30; Ta 3.02 5.34 10.27; Ta -1.27 9.39 7.40; Al 5.40 -0.27 -10.74; Ni -4.69 1.39 -11.00; Ta -6.27 0.08 10.34; Ni 0.88 -8.39 -8.68; Al -3.53 -4.23 -10.90; Ni -2.05 5.51 -10.75; Ni 0.85 5.60 -10.98; Ta -1.98 6.61 10.34; Ni -5.31 -2.40 -11.05; Ta 0.88 7.40 10.26; Ni -2.08 -6.21 -10.95; Ni 1.40 -6.27 -11.03; Ni 6.54 1.90 -10.94; Al -0.59 7.58 -10.86; Al -0.45 -8.06 -10.88; Al 2.31 -8.41 -10.50; Ta -1.25 9.41 10.28"}, "run_times": ["relaxations with the learned potential PET-MAD, which propose the guest's sites, 3 runs (128 to 296 atoms): 100 to 1,152 s each on 16 vCPUs (AMD EPYC, Intel Xeon).", "r²SCAN relaxation, 4 runs (128 atoms): 128 to 261 s each on 8 vCPUs (AMD EPYC).", "r²SCAN single point, with a search for lower electronic states, in the DFT code, 12 runs (128 to 296 atoms): 36 to 715 s each on one H200.", "PBEsol stresses of the perfect crystal, for its lattice, in the DFT code (2 atoms): 5 s on 16 vCPUs (AMD EPYC).", "PBEsol single point, with a search for lower electronic states, in the DFT code (128 atoms): 71 s on 16 vCPUs (AMD EPYC).", "PBEsol single point, with a search for lower electronic states, in the DFT code, 6 runs (128 to 296 atoms): 19 to 89 s each on one H200.", "RPBE stresses of the perfect crystal, for its lattice, in the DFT code (2 atoms): 7 s on 16 vCPUs (AMD EPYC).", "RPBE single point, with a search for lower electronic states, in the DFT code (128 atoms): 89 s on 16 vCPUs (AMD EPYC).", "RPBE single point, with a search for lower electronic states, in the DFT code (128 atoms): 23 s on one H100.", "r²SCAN relaxation, 9 runs (296 atoms): 543 to 1,010 s each on 16 vCPUs (AMD EPYC, Intel Xeon).", "RPBE single point, with a search for lower electronic states, in the DFT code, 5 runs (296 atoms): 45 to 226 s each on one H200.", "r²SCAN relaxation, 5 runs (296 atoms): 26 to 35 s each on one H200."]}